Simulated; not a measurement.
{"formula": "Pt7SnSi2", "space_group": "I4/mmm", "property": "electric field gradients and quadrupole couplings", "method": {"name": "r²SCAN", "program": "dft", "known_error": "These runs use's own PAW data, which differ from the ground state's."}, "notes": ["The gradients are for atoms at rest. Vzz is the tensor's principal value of largest size. A site's number counts its element's sites in the structure's order.", "Spin–orbit coupling is left out, which can move the gradients at and beside Pt and Sn. In our tests it moved some heavy elements' by next to nothing, and Bi's in Bi₂Se₃ by over half."], "caution": "Some of these results are doubtful; see the notes after them.", "structure": {"cell": {"a": 3.98, "c": 19.929}, "sites": [["Pt", "2a", 0, 0, 0], ["Pt", "4d", 0, 0.5, 0.25], ["Pt", "8g", 0, 0.5, 0.1056], ["Sn", "2b", 0, 0, 0.5], ["Si", "4e", 0, 0, 0.1759]], "relaxed_in": "r²SCAN", "starting_structure": "a calculated one from the Alexandria database"}, "values": {"sites": {"Pt1": {"Vzz_1e21_V_per_m2": -13.2, "asymmetry": 0.0, "Vzz_axis": "along c"}, "Pt2": {"Vzz_1e21_V_per_m2": 2.33, "asymmetry": 0.0, "Vzz_axis": "along c"}, "Pt3": {"Vzz_1e21_V_per_m2": -9.32, "asymmetry": 0.16, "Vzz_axis": "at right angles to c"}, "Sn": {"Vzz_1e21_V_per_m2": 2.82, "asymmetry": 0.0}, "Si": {"Vzz_1e21_V_per_m2": 0.12, "asymmetry": 0.0}}}, "ground_state": {"method": "r²SCAN", "program": "dft", "energy_above_hull_meV_per_atom": 5, "magnetic_order": "none"}, "notes_on_the_results": {"notes": ["By Löwdin's projections in the DFT code, Pt1's d orbitals hold 9.15 electrons, and dxy + dx²−y² − (dxz + dyz)/2 − dz² is −0.02, with z along the axis of Vzz; Pt2's d orbitals hold 9.00 electrons, and dxy + dx²−y² − (dxz + dyz)/2 − dz² is −0.01, with z along the axis of Vzz; Pt3's d orbitals hold 9.04 electrons, and dxy + dx²−y² − (dxz + dyz)/2 − dz² is +0.11, with z along the axis of Vzz. These counts move charge from anions to cations, so they compare only between sites with like neighbours, and to about 0.03 electron. A positive imbalance makes Vzz more positive, but uneven p orbitals, which aren't counted, often outweigh it.", "The gradient at Pt1, Pt2 and Pt3 is what is left of large parts that cancel.", "At Sn and Si, a coarser mesh of k-points may change the gradient by up to a quarter, or by 0.04 × 10²¹ V/m² where it is small.", "We haven't compared a gradient at Pt1, Pt2 and Pt3 with measurement, so the known error doesn't cover it."]}, "run_times": {"this_property": ["r²SCAN single point with electric field gradients (10 atoms, 2,700 k-points): 2.0 min on 4 vCPUs (Intel Xeon).", "r²SCAN single point with electric field gradients on a coarser k-mesh as a check (10 atoms, 1,152 k-points): 58 s on 4 vCPUs (Intel Xeon).", "r²SCAN single point (10 atoms, 675 k-points): 26 s on 4 vCPUs (AMD EPYC).", "Together these used 14 vCPU-minutes."]}}